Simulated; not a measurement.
{"formula": "NaYb(BH4)4", "space_group": "C2/c", "property": "effective masses", "method": {"name": "r²SCAN without spin–orbit coupling or phonons, as the bare bands' conductivity masses, averaged over each edge's carriers at 300 K", "program": "The DFT code and BoltzTraP2 26.3.1"}, "notes": ["A carrier's mass is the harmonic mean over directions.", "The distance to the next band is the least at one k-point, among the states within 0.1 eV of the edge.", "A density-of-states mass is that of one band with both spins which would hold as many carriers.", "Spin–orbit coupling on its heavy atoms can change the masses markedly.", "The moments are held in their order, which a real crystal may have lost at 300 K. Another order, even of nearly the same energy, can halve or double a heavy mass.", "Values are capped at 50 mₑ. A heavier mass is only rough, and the interpolation's noise can make it far too light.", "Coordinates of k are in the reciprocal axes of the conventional cell.", "The remaining notes are on the crystal's structure and ground state.", "r²SCAN binds trivalent Yb too weakly, by about 0.6 eV for each Yb atom beyond its usual error, and divalent YbCl₂ by 0.4, in our tests against measurement. It also puts Yb's filled 4f levels too high, which narrows the gap of a compound of divalent Yb or closes it.", "Beside the open 4f shell of trivalent Ce, Eu or Yb, the gap in r²SCAN usually opens at the 4f levels, and was 4 to 8 times too narrow in our tests on five oxides.", "With spin–orbit coupling a gap in r²SCAN is usually too narrow, so it needn't be nearer the real one than the gap without.", "r²SCAN can choose the wrong magnetic order, or give one to a crystal that really has none."], "caution": "Some of these results are doubtful; see the notes after them.", "structure": {"cell": {"a": 8.362, "b": 11.994, "c": 8.875, "beta": 90.49}, "sites": [["Na", "4a", 0, 0, 0], ["Yb", "4e", 0, 0.3521, 0.25], ["B", "8f", 0.0174, 0.2338, 0.4697], ["B", "8f", 0.2381, 0.4677, 0.2382], ["H", "8f", 0.011, 0.332, 0.9987], ["H", "8f", 0.0349, 0.1801, 0.5824], ["H", "8f", 0.0934, 0.2013, 0.1117], ["H", "8f", 0.1304, 0.494, 0.6585], ["H", "8f", 0.1397, 0.2342, 0.3928], ["H", "8f", 0.1421, 0.0226, 0.2697], ["H", "8f", 0.1881, 0.464, 0.3683], ["H", "8f", 0.2394, 0.1298, 0.8006]], "relaxed_in": "r²SCAN", "starting_structure": "a measured one from the Crystallography Open Database"}, "values": {"electron_mass_mₑ": "over 50", "electron_masses_by_direction_mₑ": {"at 5° from [101]": "over 50", "at 9° from [10−1]": "over 50", "along b": "over 50"}, "electron_density_of_states_mass_mₑ": 22, "effective_density_of_conduction_states_at_300_K_per_cm3": 2.7e+21, "conduction_bottom_at": "zone-boundary point k = (0.5, 0.5, −0.5)", "distance_to_the_next_conduction_band_of_its_spin_eV": 0.0, "distance_to_the_conduction_bottom_of_the_other_spin_eV": "over 5", "hole_mass_mₑ": 16, "hole_masses_by_direction_mₑ": {"at 15° from [101]": 11, "along b": 16, "at 18° from [10−1]": 24}, "hole_density_of_states_mass_mₑ": 8.5, "effective_density_of_valence_states_at_300_K_per_cm3": 6.3e+20, "valence_top_at": "zone-boundary point k = (0, 1, 0)", "distance_to_the_next_valence_band_of_its_spin_eV": 0.0, "distance_to_the_valence_top_of_the_other_spin_eV": 0.31}, "ground_state": {"method": "r²SCAN", "program": "dft", "energy_above_hull_meV_per_atom": 36, "magnetic_order": "ferromagnetic", "kind_of_order_is_decided_in_this_method": false}, "notes_on_the_results": {"notes": ["Electrons, whose edge lies at the zone-boundary point k = (0.5, 0.5, −0.5): 240 mₑ at 5° from [101], 360 at 9° from [10−1] and 5800 along b, with a harmonic mean of 420. Their density-of-states mass, that of one band with both spins which would hold as many carriers as all their valleys do, is 22.5 mₑ. At the edge's own wavevector, the next band of its spin lies 0.02 eV higher. Among the states within 0.1 eV of the edge, that vertical distance falls to zero. The other spin's edge lies about 5.20 eV higher.", "The gap of these bands, 0.83 eV, is well under HSE06's, 4.29, so their edges may be other states than the real ones, or have other shapes.", "The remaining notes are on the crystal's structure and ground state.", "The crystal's relaxation began in space group Cmcm with 44 atoms in the primitive cell, and didn't keep that symmetry.", "The magnetic order is undecided, since the lowest states are too close to rank with confidence.", "The gap depends on the order: in r²SCAN and on the same k-points, another state, with opposed spins and no net moment, has a gap that is 0.07 eV wider."], "on_the_method": {"known_error": "We have no test on magnets or on bands as narrow as its electrons' and holes', whose masses depend strongly on the functional, and whose real carriers often hop as small polarons."}}, "run_times": {"this_property": ["r²SCAN single point with band energies, 5 runs (44 atoms, 90 k-points, spin-polarised): from 1.8 min (bands at 74 k-points) to 2.8 min (bands at 320 k-points) on 16 vCPUs (AMD EPYC), summing to 11 min.", "BoltzTraP2, band interpolation and Boltzmann transport (44 atoms, 11 bands, 294 irreducible k-points): 6 s on 4 vCPUs (AMD EPYC).", "Together these used 2.9 vCPU-hours."]}}